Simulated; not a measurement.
{"formula": "LaAsO3", "space_group": "P2_1/c", "property": "band gap under pressure", "method": {"name": "r²SCAN, from cells of slightly less and more volume with the shape and atoms relaxed, at 0 K", "program": "dft", "known_error": "In our tests of r²SCAN on nine mostly stiff crystals without moments, the gap's dE/d ln V was on average 1.0 eV from the measured one and its dE/dP 7 meV per GPa, though a soft crystal's error per GPa can be many times that."}, "notes": ["The remaining notes are on the crystal's structure and ground state.", "The gap in r²SCAN is typically 20 to 30% too narrow, by our tests."], "caution": "Some of these results are doubtful; see the notes after them.", "values": {"gap_slope_with_pressure_meV_per_GPa": -3.2, "gap_slope_with_log_volume_eV": 0.25, "least_direct_gap_slope_with_log_volume_eV": 0.26, "hydrostatic_bulk_modulus_GPa": 76.5}, "structure": {"cell": {"a": 6.48, "b": 7.035, "c": 8.512, "beta": 128.62}, "sites": [["La", "4e", 0.1473, 0.1443, 0.3708], ["As", "4e", 0.3687, 0.6701, 0.6146], ["O", "4e", 0.086, 0.6762, 0.9774], ["O", "4e", 0.2104, 0.0192, 0.9439], ["O", "4e", 0.3728, 0.6039, 0.816]], "relaxed_in": "r²SCAN", "starting_structure": "a calculated one from the Alexandria database"}, "ground_state": {"method": "r²SCAN", "program": "dft", "energy_above_hull_meV_per_atom": 0, "band_gap_eV": 3.95, "magnetic_order": "none"}, "notes_on_the_results": {"notes": ["With 2% less and more volume (steps of 0.02 in ln V), and the shape and atoms relaxed, the pressure changes by +1.60 and −1.45 GPa, which is a bulk modulus of 76.5 GPa. Each 1% of volume changes a by 0.51%, b by 0.22% and c by 0.15%, and the angles too.", "The r²SCAN gap changes by −7 meV when squeezed and by +3 meV when stretched, so dE/d ln V is 0.25 eV and dE/dP is −3.2 meV per GPa. The two sides differ, so that slope is rough.", "The gap stays direct, so the least direct gap has nearly the same slope.", "A slope of under 1 eV in the volume is within the method's error, so even its sign is unsure."]}, "run_times": {"this_property": ["r²SCAN relaxation in a fixed cell, 7 runs (20 atoms, 126 k-points): from 20 s (3 steps) to 46 s (6 steps) on 16 vCPUs (AMD EPYC), summing to 3.4 min.", "r²SCAN single point with band energies, 3 runs (20 atoms, 36 k-points): from 10 s (bands at 56 k-points) to 11 s (bands at 55 k-points) on 16 vCPUs (AMD EPYC), summing to 31 s.", "Together these used 62 vCPU-minutes."]}}